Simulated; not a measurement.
{"reaction": "[Sn(H₂O)₅]²⁺ + C₂H₄NO₂⁻ ⇌ [Sn(C₂H₄NO₂)(H₂O)₂]⁺ + 3 H₂O", "what": "Binding of C₂H₄NO₂⁻, to give Sn(II) with 1 × glycinate, at a net charge of +1", "ligand": {"name": "glycinate", "as_a_neutral_molecule": "C₂H₅NO₂", "SMILES_without_its_movable_protons,_and_with_its_donors_numbered": "[NH2:1]CC([O-:2])=[O:3]"}, "about": "An equilibrium in water at 25 °C and infinite dilution, of the sort that decides what wet etches, cleans and polishes dissolve and keep in solution. A complex here has one central atom, and is given in its lowest form found, with whatever number of bound waters that has. Ions and ligands are crossed to fill series, so many of these species would really precipitate, polymerise or react further, or form too slowly to be seen, and none of that is considered.", "series": ["Binding of C₂H₄NO₂⁻, to give M(II) with 1 × glycinate, at a net charge of +1", "Binding of L, with a charge of −1, to give Sn(II) with 1 × L, at a net charge of +1", "Binding of C₂H₄NO₂⁻, to give Sn(II) with n × glycinate, at a net charge of +2 − n"], "method": {"solvent": "There are two models of the water, both inside a continuum. The fuller one gives each solute 12 explicit outer waters, beyond any that are bound to its centre. The other has no outer waters. The continuum has no hydrogen bonds, and hydrates small or highly charged ions too weakly, so without outer waters a reaction that neutralises charge is often too favourable by many powers of ten.", "structures": "The learned potential OrbMol-v2, with a cheap continuum and corrections from DFT, searched the number of bound waters, the donors, the protons' places, the shape and the conformation. The lowest forms were then relaxed in B3LYP-D4 by PySCF, in C-PCM water with SMD's radii, with def2-SVP on H to F, def2-TZVP on heavier atoms (less the main groups' f functions), and diffuse functions on N, chalcogens and halogens. They were ranked by their free energy in ωB97M-V, the main method, less 8 kJ/mol for each bound water, which is our estimate of its gain from outer waters. The lowest was given outer waters, as were any close second and any likely form with one or two more bound waters, which may last only among outer ones. The lowest of those was then taken, by that method and the potential's vibrations, or by DFT's own where those were in doubt. It's used in every method. The model with no outer waters uses the form from which that cluster was begun, which needn't be its own lowest. Except under its clusters, a species is described below as it is with no outer waters.", "outer_waters": "The learned potential searched about 250 arrangements of the outer waters on that form, and B3LYP-D4 relaxed the whole of the likeliest cluster in which the solute keeps its protons and ligands. Its vibrations are from one-sided differences of DFT's forces, less the potential's estimate of their anharmonic error. A solute X has the chemical potential of X(H₂O)₁₂, less that of (H₂O)₁₂ at a twelfth of the liquid's concentration. One minimum so stands for the liquid's many arrangements. Bound waters may come off as it relaxes, which leaves more than 12 outer ones, and those further ones are subtracted at water's own chemical potential. The solute's conformation isn't searched again among the waters, so it may keep an inner hydrogen bond that they would really open. A free ligand, or an ion with only water's ligands, usually has the mean of two or three independent searches. Any CCSD(T) value with outer waters is ωB97M-V's, plus what CCSD(T) changes in the reaction without them, in which each proton is for this counted as H₃O⁺ less H₂O. There is none if a species has another form among the waters.", "free_energies": "All methods share the terms for nuclear motion: a rigid rotor with B3LYP-D4's unscaled harmonic vibrations, from differences of its forces, with Grimme's free-rotor entropy for modes under about 100 cm⁻¹. Small imaginary wavenumbers, which waters' nearly free turns often give, count as real. The terms include the spin's multiplicity and the symmetry number, which for a complex and its clusters is that of its donors on the nearest ideal polyhedron, halved if it's chiral and its ligand isn't. A linear complex has the whole molecule's, if that is larger. Other forms, conformers and orbital degeneracy aren't counted. Solutes are at 1 mol/L, and water is the pure liquid.", "further_searches": "The outer waters of [Sn(H₂O)₅]²⁺ were searched three more times than usual, since its first result was in doubt, and it has the mean of the clusters that are given below.", "energies": "Final energies are single points by PySCF, in the def2-TZVPD basis with density fitting, in SMD's continuum of water at 25 °C, with SMD18's radii for Br and I and at least 2 Å for each metal. Elements past Kr have def2's scalar-relativistic core potentials, and there is no other relativity, no spin–orbit coupling and no counterpoise correction. The second continuum is C-PCM, with 1.2 times the van der Waals radii (1.32 Å for H, and at least 2.4 Å for metals) and no surface tensions. The values in a vacuum are on the same structures. There most ions with two or more negative charges don't bind their last electrons, which only the basis holds in. CCSD(T) is a composite estimate of its basis limit in a vacuum, with ωB97M-V's solvation energy added: Hartree–Fock in quadruple zeta, MP2's correlation extrapolated from triple and quadruple zeta (both by PySCF), and Psi4's DLPNO-CCSD(T) less its local MP2 in triple zeta, with its normal cut-offs, but for a tight one on pairs and looser ones on triples. The bases are jun-cc-pV(n+d)Z for H, B to F and Al to Cl, cc-pwCVnZ for the d block, and aug-cc-pwCVnZ less its highest diffuse shell for the heavier p block, with core potentials from Cu on. The d block's outer cores and the heavier p block's d shells are correlated, and other cores are frozen. On 14 small reactions of ours, the local approximation was 0.014 eV (0.6% of their mean size) from canonical CCSD(T) on average, and at most 0.04 eV (3%), and bound every complex a little too weakly.", "water": "With outer waters, a water molecule's chemical potential is the step from (H₂O)₁₂ to (H₂O)₁₃, by the means of about 16 searches of each. Without them, it's that of one molecule in the continuum, at 55.34 mol/L.", "properties": "Charges, spins and Wiberg's bond orders are of ωB97M-V's orbitals in SMD, in intrinsic atomic orbitals that are built on the free atoms' Hartree–Fock orbitals. The frontier levels are that calculation's too, where the lowest empty one is often a diffuse state, and the dipole is about the centre of mass.", "tests": "Of 464 species that were searched again with twice the starts, 13 came out over 14 kJ/mol lower with outer waters, which is 2.5 powers of ten in a constant, and 13 as much higher. The largest fall was 25 kJ/mol. Of 925 searches of outer waters on ions that had several, 1 ended over 25 kJ/mol above their middle one, or the lower of two. Such a stray is left out, but wouldn't be noticed in a complex with a ligand, which nearly always has only one. In 189 reactions with no outer waters, ωB97M-V/def2-QZVPPD was 2.9 kJ/mol from the main method on average (4.2% of their free energies' mean size). In 189 reactions with no outer waters, ωB97M-V by Psi4 was 0.9 kJ/mol from the main method on average (1.3% of their free energies' mean size).", "runs": "The runs below include those on rival forms, whose warnings needn't apply to the forms that are used."}, "results": [{"model": "with 12 outer waters", "equation": "[Sn(H₂O)₅]²⁺ + C₂H₄NO₂⁻ ⇌ [Sn(C₂H₄NO₂)(H₂O)₂]⁺ + 3 H₂O", "known_error": "Against 553 binding constants that were measured, or follow from measured constants, ωB97M-V's values with 12 outer waters were 2.5 powers of ten off on average (50% of their mean size), with a mean error of +1.8. The other methods' average misses were: PBE0-D3(BJ) 3.3, r²SCAN-D4 2.9, CCSD(T) 2.5 (on 131). Between like-charged cases that differ only in the ion or the ligand, the 2741 changes were off by 67% of their measured mean size, and 92% of the 1754 of a power of ten or more had the right sign. Within one oxidation state, the 2708 changes were off by 67% of their measured mean size, and 92% of the 1736 of a power of ten or more had the right sign. The check of ωB97M-V, whose marks were 2 powers of ten, 50% and 85%, was missed. For the 172 with a ligand that we class, like this one, as binding by two donors, the mean error was +2.3, with a standard deviation of 1.8. For the 137 with this case's charges, the mean error was +1.3, with a standard deviation of 2.0. For the 15 with this ion, the mean error was +0.1, with a standard deviation of 3.9. For the 20 with this ligand, the mean error was +0.5, with a standard deviation of 1.9.", "scatter": "Independent searches of one solute's outer waters scatter by about 6 kJ/mol, which here is a standard deviation of about 1.3 in the value.", "log₁₀ K of binding": {"ωB97M-V": 7.9, "PBE0-D3(BJ)": 9.1, "r²SCAN-D4": 7.5, "CCSD(T)": 10.8}, "agreement": "The 4 methods agree in sign, and span 3.3, or 42% of ωB97M-V's value. They share the structures and the model of the water, whose errors aren't in that spread."}, {"model": "with no outer waters", "equation": "[Sn(H₂O)₅]²⁺ + C₂H₄NO₂⁻ ⇌ [Sn(C₂H₄NO₂)(H₂O)₂]⁺ + 3 H₂O", "known_error": "Against 553 binding constants that were measured, or follow from measured constants, ωB97M-V's values with no outer waters were 9.3 powers of ten off on average (185% of their mean size), with a mean error of +9.3. The other methods' average misses were: PBE0-D3(BJ) 10.0, r²SCAN-D4 10.1, LC-ωPBE-D3(BJ) 10.4, CCSD(T) 9.1 (on 188). Between like-charged cases that differ only in the ion or the ligand, the 2741 changes were off by 121% of their measured mean size, and 93% of the 1754 of a power of ten or more had the right sign. Within one oxidation state, the 2708 changes were off by 120% of their measured mean size, and 93% of the 1736 of a power of ten or more had the right sign. The check of ωB97M-V, whose marks were 2 powers of ten, 50% and 85%, was missed. For the 172 with a ligand that we class, like this one, as binding by two donors, the mean error was +9.8, with a standard deviation of 4.6. For the 137 with this case's charges, the mean error was +7.7, with a standard deviation of 4.2. For the 15 with this ion, the mean error was +10.8, with a standard deviation of 7.8. For the 20 with this ligand, the mean error was +7.0, with a standard deviation of 3.0.", "log₁₀ K of binding": {"ωB97M-V": 17.5, "PBE0-D3(BJ)": 18.3, "r²SCAN-D4": 17.4, "LC-ωPBE-D3(BJ)": 19.7, "CCSD(T)": 20.3}, "agreement": "The 5 methods agree in sign, and span 2.9, or 17% of ωB97M-V's value. They share the structures and the model of the water, whose errors aren't in that spread.", "in_another_continuum": {"ωB97M-V in C-PCM": 22.9}}], "free_energy's_parts_kJ_per_mol": {"ωB97M-V energy in a vacuum": -825.2, "ωB97M-V SMD solvation": 753.8, "B3LYP-D4 nuclear motion, with spin and symmetry": -28.4, "total with no outer waters": -99.8, "ωB97M-V change to the model with outer waters": 54.4, "total with 12 outer waters": -45.4}, "species": [{"species": "[Sn(H₂O)₅]²⁺", "spin": "singlet", "coordination_number": 5, "shape": "irregular, and nearest to square pyramidal", "bonds_to_the_centre": [{"donor": "H₂O", "B3LYP-D4_lengths_Å": [2.319, 2.481, 2.482, 2.491, 2.507], "ωB97M-V_bond_orders": [0.33, 0.26, 0.25, 0.25, 0.25]}], "ωB97M-V_charges_e": {"Sn": 1.26, "H₂O, on average": 0.15}, "most_positive_proton": {"on": "O", "ωB97M-V_charge_e": 0.44, "B3LYP-D4_bond_length_Å": 0.973}, "ωB97M-V_levels_eV": {"highest filled": -10.221, "lowest empty": 0.489}, "ωB97M-V_dipole_D": 5.11, "ωB97M-V_SMD_solvation_energy_kJ_per_mol": -917.5, "CCSD_T1_diagnostic": 0.0118, "B3LYP-D4_zero_point_energy_kJ_per_mol": 315.7, "symmetry_number": 4, "searched": {"relaxations by the learned potential": 264, "constitutions ranked by DFT": 10, "forms that DFT began to relax": 6}, "other_forms": [{"form": "[Sn(H₂O)₆]²⁺", "spin": "singlet", "shape": "pentagonal pyramidal", "donors": {"H₂O": 6}, "free_energy_above_it_with_no_outer_waters_kJ_per_mol": {"ωB97M-V": 6.6, "PBE0-D3(BJ)": 8.4, "r²SCAN-D4": 5.4, "LC-ωPBE-D3(BJ)": 10.0}}, {"form": "[Sn(H₂O)₄]²⁺", "spin": "singlet", "shape": "seesaw", "donors": {"H₂O": 4}, "free_energy_above_it_with_no_outer_waters_kJ_per_mol": {"ωB97M-V": 3.4, "PBE0-D3(BJ)": 4.0, "r²SCAN-D4": 6.8, "LC-ωPBE-D3(BJ)": -0.4}}], "forms_compared_with_outer_waters": {"about": "Each is from its own search, and as DFT left it. Their free energies are by ωB97M-V and the learned potential's vibrations, and are unsure by about 10 kJ/mol. ", "forms": [{"form": "[Sn(H₂O)₅]²⁺", "spin": "singlet", "shape": "square pyramidal", "donors": {"H₂O": 5}, "free_energy_kJ_per_mol": 0}, {"form": "[Sn(H₂O)₆]²⁺", "spin": "singlet", "shape": "pentagonal pyramidal", "donors": {"H₂O": 6}}]}, "its_clusters_with_outer_waters": [{"hydrogen_bonds_given_to_the_outer_waters": 8, "hydrogen_bonds_taken_from_them": 2, "ωB97M-V_charge_on_them_e": 0.56, "B3LYP-D4_bonds_to_the_centre_Å": {"H₂O": [2.218, 2.295, 2.387, 2.653, 2.821]}, "ωB97M-V_chemical_potential_less_that_with_no_outer_waters_kJ_per_mol": -32.2}, {"hydrogen_bonds_given_to_the_outer_waters": 9, "hydrogen_bonds_taken_from_them": 3, "ωB97M-V_charge_on_them_e": 0.55, "B3LYP-D4_bonds_to_the_centre_Å": {"H₂O": [2.281, 2.332, 2.442, 2.587, 2.758]}, "ωB97M-V_chemical_potential_less_that_with_no_outer_waters_kJ_per_mol": -6.0}, {"hydrogen_bonds_given_to_the_outer_waters": 9, "hydrogen_bonds_taken_from_them": 2, "ωB97M-V_charge_on_them_e": 0.58, "B3LYP-D4_bonds_to_the_centre_Å": {"H₂O": [2.224, 2.322, 2.39, 2.698, 2.752]}, "ωB97M-V_chemical_potential_less_that_with_no_outer_waters_kJ_per_mol": -17.1}, {"hydrogen_bonds_given_to_the_outer_waters": 10, "hydrogen_bonds_taken_from_them": 2, "ωB97M-V_charge_on_them_e": 0.6, "B3LYP-D4_bonds_to_the_centre_Å": {"H₂O": [2.259, 2.321, 2.441, 2.565, 2.777]}, "ωB97M-V_chemical_potential_less_that_with_no_outer_waters_kJ_per_mol": -20.9}, {"hydrogen_bonds_given_to_the_outer_waters": 10, "hydrogen_bonds_taken_from_them": 2, "ωB97M-V_charge_on_them_e": 0.63, "B3LYP-D4_bonds_to_the_centre_Å": {"H₂O": [2.229, 2.364, 2.514, 2.525, 2.742]}, "ωB97M-V_chemical_potential_less_that_with_no_outer_waters_kJ_per_mol": -21.6}]}, {"species": "C₂H₄NO₂⁻", "spin": "singlet", "most_positive_proton": {"on": "N", "ωB97M-V_charge_e": 0.298, "B3LYP-D4_bond_length_Å": 1.021}, "ωB97M-V_most_negative_donor's_charge_e": -0.8, "ωB97M-V_levels_eV": {"highest filled": -9.152, "lowest empty": 1.204}, "ωB97M-V_dipole_D": 8.14, "ωB97M-V_SMD_solvation_energy_kJ_per_mol": -314.9, "CCSD_T1_diagnostic": 0.0159, "B3LYP-D4_zero_point_energy_kJ_per_mol": 174.2, "symmetry_number": 1, "searched": {"relaxations by the learned potential": 132, "constitutions ranked by DFT": 1, "forms that DFT began to relax": 1}, "its_clusters_with_outer_waters": [{"hydrogen_bonds_given_to_the_outer_waters": 0, "hydrogen_bonds_taken_from_them": 6, "ωB97M-V_charge_on_them_e": -0.44, "ωB97M-V_chemical_potential_less_that_with_no_outer_waters_kJ_per_mol": -21.5}, {"hydrogen_bonds_given_to_the_outer_waters": 0, "hydrogen_bonds_taken_from_them": 6, "ωB97M-V_charge_on_them_e": -0.46, "ωB97M-V_chemical_potential_less_that_with_no_outer_waters_kJ_per_mol": -17.7}, {"hydrogen_bonds_given_to_the_outer_waters": 0, "hydrogen_bonds_taken_from_them": 5, "ωB97M-V_charge_on_them_e": -0.42, "ωB97M-V_chemical_potential_less_that_with_no_outer_waters_kJ_per_mol": -10.9}]}, {"species": "[Sn(C₂H₄NO₂)(H₂O)₂]⁺", "spin": "singlet", "coordination_number": 4, "shape": "distorted seesaw", "bonds_to_the_centre": [{"donor": "carboxyl O of C₂H₄NO₂", "B3LYP-D4_lengths_Å": [2.23], "ωB97M-V_bond_orders": [0.41]}, {"donor": "amine N of C₂H₄NO₂", "B3LYP-D4_lengths_Å": [2.331], "ωB97M-V_bond_orders": [0.44]}, {"donor": "H₂O", "B3LYP-D4_lengths_Å": [2.334, 2.614], "ωB97M-V_bond_orders": [0.33, 0.19]}], "ωB97M-V_charges_e": {"Sn": 1.18, "C₂H₄NO₂": -0.47, "H₂O, on average": 0.14}, "most_positive_proton": {"on": "O", "ωB97M-V_charge_e": 0.442, "B3LYP-D4_bond_length_Å": 0.973}, "ωB97M-V_levels_eV": {"highest filled": -9.825, "lowest empty": 0.443}, "ωB97M-V_dipole_D": 15.45, "ωB97M-V_SMD_solvation_energy_kJ_per_mol": -386.2, "CCSD_T1_diagnostic": 0.0149, "B3LYP-D4_zero_point_energy_kJ_per_mol": 310.2, "symmetry_number": 0.5, "searched": {"relaxations by the learned potential": 176, "constitutions ranked by DFT": 32, "forms that DFT began to relax": 9}, "other_forms": [{"form": "[Sn(C₂H₅NO₂)(OH)(H₂O)]⁺", "spin": "singlet", "shape": "trigonal pyramidal", "donors": {"carboxyl O of C₂H₅NO₂": 1, "H₂O": 1, "OH": 1}, "the_ligands'_movable_protons_are_on": {"amine N": 1}, "free_energy_above_it_with_no_outer_waters_kJ_per_mol": {"ωB97M-V": 1.3, "PBE0-D3(BJ)": 0.7, "r²SCAN-D4": -6.0, "LC-ωPBE-D3(BJ)": 1.1}}, {"form": "[Sn(C₂H₅NO₂)(OH)(H₂O)₂]⁺", "spin": "singlet", "shape": "seesaw", "donors": {"carboxyl O of C₂H₅NO₂": 1, "H₂O": 2, "OH": 1}, "the_ligands'_movable_protons_are_on": {"amine N": 1}, "free_energy_above_it_with_no_outer_waters_kJ_per_mol": {"ωB97M-V": 12.3, "PBE0-D3(BJ)": 12.2, "r²SCAN-D4": 4.1, "LC-ωPBE-D3(BJ)": 16.6}}], "B3LYP-D4_harmonic_wavenumbers_cm⁻¹": "52 65 78 97 111 125 139 160 183 218 254 261 370 410 478 487 508 574 609 643 718 906 945 1071 1090 1159 1314 1339 1371 1423 1573 1574 1577 1650 3080 3143 3470 3539 3721 3748 3801 3828", "B3LYP-D4_atoms_Å": "Sn 0.000 0.000 0.000; N -0.371 -0.411 2.265; C -1.701 -0.995 2.511; C -2.281 -1.680 1.271; O -1.732 -1.399 0.136; O -3.256 -2.429 1.398; H 0.368 -1.060 2.554; H -0.234 0.442 2.814; H -1.677 -1.715 3.340; H -2.402 -0.191 2.782; O 2.373 0.367 1.032; O 1.082 -2.067 0.062; H 0.553 -2.795 -0.310; H 2.587 -0.097 1.859; H 2.533 1.306 1.223; H 1.945 -2.101 -0.387", "forms_compared_with_outer_waters": {"about": "Each is from its own search, and as DFT left it. Their free energies are by ωB97M-V and the learned potential's vibrations, and are unsure by about 10 kJ/mol. ", "forms": [{"form": "[Sn(C₂H₄NO₂)(H₂O)₂]⁺", "spin": "singlet", "shape": "seesaw", "donors": {"amine N of C₂H₄NO₂": 1, "carboxyl O of C₂H₄NO₂": 1, "H₂O": 2}, "free_energy_kJ_per_mol": 0}, {"form": "[Sn(C₂H₄NO₂)(H₂O)₃]⁺", "spin": "singlet", "shape": "square pyramidal", "donors": {"amine N of C₂H₄NO₂": 1, "carboxyl O of C₂H₄NO₂": 1, "H₂O": 3}, "free_energy_kJ_per_mol": 2}, {"form": "[Sn(C₂H₅NO₂)(OH)(H₂O)]⁺", "spin": "singlet", "shape": "trigonal pyramidal", "donors": {"carboxyl O of C₂H₅NO₂": 1, "H₂O": 1, "OH": 1}, "the_ligands'_movable_protons_are_on": {"amine N": 1}, "free_energy_kJ_per_mol": 9}, {"form": "[Sn(C₂H₅NO₂)(OH)(H₂O)₂]⁺", "spin": "singlet", "shape": "seesaw", "donors": {"carboxyl O of C₂H₅NO₂": 1, "H₂O": 2, "OH": 1}, "the_ligands'_movable_protons_are_on": {"amine N": 1}, "free_energy_kJ_per_mol": 18}]}, "its_clusters_with_outer_waters": [{"hydrogen_bonds_given_to_the_outer_waters": 6, "hydrogen_bonds_taken_from_them": 3, "ωB97M-V_charge_on_them_e": 0.24, "B3LYP-D4_bonds_to_the_centre_Å": {"amine N of C₂H₄NO₂": [2.3], "carboxyl O of C₂H₄NO₂": [2.341], "H₂O": [2.227, 2.461]}, "ωB97M-V_chemical_potential_less_that_with_no_outer_waters_kJ_per_mol": -9.0}], "the_first_cluster's_B3LYP-D4_atoms_Å": "Sn 0.000 0.000 0.000; N -0.913 0.685 1.997; C -2.357 0.924 1.898; C -3.025 -0.031 0.914; O -2.262 -0.603 0.053; O -4.257 -0.191 0.973; H -0.746 -0.064 2.690; H -0.430 1.543 2.306; H -2.854 0.832 2.875; H -2.536 1.946 1.527; O 1.962 0.052 1.486; O 0.194 -2.097 0.724; H -0.387 -2.823 0.354; H 1.944 -0.551 2.274; H 2.253 0.944 1.811; H 1.080 -2.513 0.901; O -1.311 -4.113 -0.089; H -0.864 -4.804 -0.601; H -2.022 -3.738 -0.671; O -0.939 -1.612 3.866; H 0.014 -1.812 3.761; H -1.423 -2.297 3.351; O 3.899 -0.230 -0.439; H 3.421 -0.282 -1.282; H 3.191 -0.207 0.252; O 4.625 2.421 0.051; H 4.425 1.498 -0.232; H 4.379 2.979 -0.703; O -3.258 -2.738 -1.322; H -2.946 -1.879 -0.940; H -3.320 -2.605 -2.280; O -2.420 -3.572 2.489; H -3.291 -3.313 2.110; H -1.931 -3.894 1.706; O 0.296 3.334 2.405; H 0.199 3.785 3.257; H 1.257 3.134 2.332; O 1.856 -1.787 3.487; H 2.163 -2.508 2.886; H 2.483 -1.765 4.226; O 2.920 2.494 2.160; H 3.457 2.521 2.967; H 3.561 2.575 1.404; O 4.735 -2.793 0.118; H 5.511 -2.760 0.698; H 4.542 -1.852 -0.112; O -4.795 -2.914 1.117; H -4.730 -1.933 1.099; H -4.463 -3.154 0.231; O 2.443 -3.410 1.399; H 2.316 -4.371 1.383; H 3.311 -3.233 0.944"}], "run_times": ["a search by a learned potential (OrbMol-v2, with a cheap continuum), with single points by B3LYP-D4 in C-PCM water in PySCF, 3 runs (3 to 19 atoms): 18 to 232 s each on 8 vCPUs (AMD EPYC).", "relaxation of the likeliest forms by B3LYP-D4 in C-PCM water, in PySCF, 3 runs (13 to 19 atoms): 118 to 510 s each on 8 vCPUs (AMD EPYC, Intel Xeon).", "a search by a learned potential (OrbMol-v2, with a cheap continuum), with single points and forces by B3LYP-D4 in C-PCM water in PySCF, 2 runs (19 to 22 atoms): 189 to 754 s each on 8 vCPUs (AMD EPYC).", "relaxation of the likeliest forms by B3LYP-D4 in C-PCM water, in PySCF, 2 runs (3 to 9 atoms): 17 to 30 s each on 4 vCPUs (AMD EPYC).", "vibrations by B3LYP-D4 in C-PCM water, in PySCF, 3 runs (3 to 13 atoms): 5 to 442 s each on 4 vCPUs (AMD EPYC, Intel Xeon).", "def2-TZVPD single points in PySCF, in four functionals in SMD water, and in ωB97M-V also in C-PCM and a vacuum, 10 runs (3 to 19 atoms): 11 to 387 s each on 4 vCPUs (AMD EPYC, Intel Xeon).", "vibrations by B3LYP-D4 in C-PCM water, in PySCF, 5 runs (16 to 19 atoms): 186 to 443 s each on 16 vCPUs (AMD EPYC, Intel Xeon).", "a search of outer waters by a learned potential (OrbMol-v2, with a cheap continuum), 14 runs (45 to 55 atoms): 580 to 1,226 s each on 32 vCPUs (AMD EPYC, Intel Xeon).", "relaxation with outer waters by B3LYP-D4 in C-PCM water, in PySCF, 14 runs (45 to 55 atoms): 406 to 1,214 s each on 16 vCPUs (AMD EPYC).", "def2-TZVPD single points in PySCF, in three functionals in SMD water, 12 runs (45 to 55 atoms): 602 to 1,131 s each on 16 vCPUs (AMD EPYC, Intel Xeon).", "vibrations with outer waters by B3LYP-D4 in C-PCM water, in PySCF, 15 runs (45 to 52 atoms): 1,207 to 2,257 s each on 32 vCPUs (AMD EPYC, Intel Xeon).", "a search for forms with more bound waters by a learned potential (OrbMol-v2, with a cheap continuum), with single points by B3LYP-D4 in C-PCM water in PySCF (19 atoms): 47 s on 8 vCPUs (AMD EPYC).", "def2-TZVPD single points in PySCF, in three functionals in SMD water, 2 runs (55 atoms): 667 to 740 s each on 32 vCPUs (AMD EPYC)."]}